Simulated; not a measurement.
{"formula": "Ba2MgAsP", "space_group": "Cmc2_1", "property": "electronic permittivity and Born charges", "method": {"name": "HSE06 perturbation theory, with the ions held, on the structure from r²SCAN+rVV10", "program": "dft", "known_error": "In our tests of HSE06 on 19 crystals without moments, the electronic permittivity was typically 2% from the measured one, and at worst 35% too low."}, "notes": ["The indices and the reflectance, at normal incidence, hold well below the gap and above the vibrations, and the polarisability is by Clausius and Mossotti's relation. A single permittivity is a mean over directions, and the single index and the reflectance follow from the mean electronic permittivity. The principal indices are listed lowest first, and the birefringence is their spread.", "Tensors have x along a and y in the plane of a and b, and a Born tensor is that of the atom at its site's listed position, with a row for each direction of the field. An element's sites are numbered in the structure's order.", "The structure's stability wasn't tested in HSE06.", "The remaining notes are on the crystal's structure and ground state.", "The gap in r²SCAN+rVV10 is typically 20 to 30% too narrow, by our tests."], "caution": "Some of these results are doubtful; see the notes after them.", "structure": {"cell": {"a": 4.539, "b": 17.186, "c": 7.99}, "sites": [["Ba", "4a", 0, 0.0417, 0], ["Ba", "4a", 0, 0.2008, 0.3191], ["Mg", "4a", 0, 0.4087, 0.1383], ["As", "4a", 0, 0.1686, 0.7116], ["P", "4a", 0, 0.4466, 0.8044]], "relaxed_in": "r²SCAN+rVV10", "starting_structure": "a calculated one, made by putting other elements into a structure from the Materials Project or the Crystallography Open Database and relaxing it with the learned potential PET-OMat"}, "values": {"electronic_permittivity": 7.56, "refractive_index": 2.75, "principal_refractive_indices": [2.701, 2.769, 2.78], "birefringence": 0.08, "reflectance_below_the_gap": 0.218, "electronic_polarisability_Å3_per_formula_unit": 25.5, "electronic_permittivity_tensor": [[7.67, 0, 0], [0, 7.29, 0], [0, 0, 7.73]], "born_charges_e": [{"site": "Ba1", "mean": 2.26, "tensor": [[2.43, 0, 0], [0, 1.64, -0.07], [0, -0.11, 2.71]]}, {"site": "Ba2", "mean": 2.46, "tensor": [[2.33, 0, 0], [0, 2.97, -0.61], [0, -0.63, 2.09]]}, {"site": "Mg", "mean": 1.77, "tensor": [[2.04, 0, 0], [0, 1.59, -0.07], [0, 0.12, 1.68]]}, {"site": "As", "mean": -3.14, "tensor": [[-3.33, 0, 0], [0, -3.13, -0.08], [0, -0.06, -2.97]]}, {"site": "P", "mean": -3.35, "tensor": [[-3.48, 0, 0], [0, -3.07, 0.44], [0, 0.12, -3.52]]}]}, "ground_state": {"method": "r²SCAN+rVV10", "program": "dft", "energy_above_hull_meV_per_atom": 9, "magnetic_order": "none"}, "notes_on_the_results": {"notes": ["Those differ slightly, which adds to the error of any difference between the runs, and can by itself fail a check.", "The field's first k-mesh was too coarse, so HSE06's response is from a finer one.", "Where the gap without exact exchange is narrow or closed, as it is here, HSE06's electronic permittivity can be far off."]}, "run_times": {"this_property": ["HSE06 single point (10 atoms, 20 k-points): 25 s on 16 vCPUs (Intel Xeon).", "HSE06 DFPT permittivity and Born charges with their ground state (10 atoms, 20 k-points): 29 min on 16 vCPUs (Intel Xeon).", "r²SCAN DFPT permittivity and Born charges with their ground state (10 atoms, 20 k-points): 2.5 min on 4 vCPUs (Intel Xeon).", "r²SCAN DFPT permittivity and Born charges with their ground state (10 atoms, 48 k-points, 384-point k-mesh for the density and further k-points of its own for the field's response): 4.9 min on 4 vCPUs (Intel Xeon 6975P-C).", "HSE06 DFPT permittivity and Born charges with their ground state (10 atoms, 72 k-points, further k-points of its own for the field's response): 5.2 min on 32 vCPUs (Intel Xeon).", "Together these used 11 vCPU-hours."]}}